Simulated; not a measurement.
{"formula": "BaPdZn2Ga", "space_group": "P4/mmm", "property": "electric field gradients and quadrupole couplings", "method": {"name": "r²SCAN", "program": "our DFT code", "known_error": "In our tests on 74 crystals, none a known magnet or with a U, 83 quadrupole couplings lay typically 10% from the measured ones, but small ones can be far off, and in four salts with nearly degenerate d orbitals Fe's Mössbauer splittings were mostly 1.6 to 3 times too large."}, "notes": ["The gradients are for atoms at rest. Vzz is the tensor's principal value of largest size. A coupling is the size of eQVzz/h, for the isotope's tabulated quadrupole moment Q (Stone, IAEA, INDC(NDS)-0833, 2021).", "The gradient at Pd is what is left of large parts that cancel. In our repeats of gradients over 0.3 × 10²¹ V/m² that passed our other checks, our DFT code's and VASP's sizes differed by over a quarter at 3 of 36 sites of Pd and 12 of 55 of Pt.", "The gradients are those of the magnetic state, whose order, uneven filling of the orbitals or slight distortion can give a site a gradient or an asymmetry that the structure's symmetry forbids. Where it makes a site's atoms differ, the largest is given. An NQR line leaves out the hyperfine field of that order, which would split it."], "caution": "Some of these results are doubtful; see the notes after them.", "structure": {"cell": {"a": 4.912, "c": 4.826}, "sites": [["Ba", "1a", 0, 0, 0], ["Pd", "1d", 0.5, 0.5, 0.5], ["Zn", "2e", 0, 0.5, 0.5], ["Ga", "1c", 0.5, 0.5, 0]], "relaxed_in": "r²SCAN", "starting_structure": "a calculated one from the Alexandria database"}, "values": {"sites": {"Ba": {"Vzz_1e21_V_per_m2": 0.14, "asymmetry": 0.0, "isotope": "137Ba", "quadrupole_coupling_size_MHz": 0.804, "highest_NQR_line_MHz": 0.402}, "Pd": {"Vzz_1e21_V_per_m2": 0.91, "asymmetry": 0.0, "isotope": "105Pd", "quadrupole_coupling_size_MHz": 14.5, "highest_NQR_line_MHz": 4.36}, "Zn": {"Vzz_1e21_V_per_m2": -12.1, "asymmetry": 0.06, "isotope": "67Zn", "quadrupole_coupling_size_MHz": 35.6, "highest_NQR_line_MHz": 10.7}, "Ga": {"Vzz_1e21_V_per_m2": -16.2, "asymmetry": 0.0, "Vzz_axis": "along c (towards a neighbouring Pd)", "isotope": "69Ga", "quadrupole_coupling_size_MHz": 67.0, "highest_NQR_line_MHz": 33.5}}}, "ground_state": {"method": "r²SCAN", "program": "our DFT code", "energy_above_hull_meV_per_atom": 121, "magnetic_order": "ferromagnetic", "kind_of_order_is_decided_in_this_method": false}, "notes_on_the_results": {"notes": ["By Löwdin's projections, Ga's p orbital along the axis of Vzz holds 0.99 electrons, and the two across it 0.70 each on average. These counts move charge from anions to cations, so they compare only between sites with like neighbours, and to about 0.03 electron. In our tests such counts followed large changes of a gradient, but not always those of about 10%.", "At Ba, Pd and Zn, a coarser mesh of k-points may change the gradient by up to a quarter, or by 0.04 × 10²¹ V/m² where it is small.", "The remaining notes are on the crystal's structure and ground state.", "The magnetic order is undecided, since the lowest states are too close to rank with confidence. DFT often gives a metal weak moments that the real one lacks, so this one's may not be real."]}, "run_times": {"this_property": ["Our DFT code, r²SCAN single point with electric field gradients (5 atoms, 3,380 k-points, spin-polarised): 99 s on 16 vCPUs (Intel Xeon).", "Our DFT code, r²SCAN single point with electric field gradients (5 atoms, 1,568 k-points, spin-polarised): 2.1 min on 4 vCPUs (Intel Xeon).", "Our DFT code, r²SCAN single point (5 atoms, 686 k-points, spin-polarised): 75 s on 4 vCPUs (Intel Xeon).", "Together these used 40 vCPU-minutes."]}}